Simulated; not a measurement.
{"formula": "AgZn4Ga", "space_group": "C2/m", "property": "plasma frequency and Fermi velocity", "method": {"name": "r²SCAN", "program": "The DFT code and BoltzTraP2 26.3.1", "known_error": "In our tests on 28 metals, its plasma frequencies missed the measured ones by 13% in the median and were mostly too high, most of all in the magnets Fe and FeSn, at 1.7 and 2.6 times the measured."}, "notes": ["BoltzTraP2 interpolated the bands from 1721 irreducible k-points. The sums over the Fermi surface are at 300 K, without spin–orbit coupling. The plasma frequency is Drude's, unscreened. All electrons are taken to have one mean free path λ, which isn't calculated. Correlations that make electrons heavier are left out."], "values": {"plasma_frequency_eV": 7.92, "rms_fermi_velocity_1e5_m_per_s": 12.0, "resistivity_times_mean_free_path_1e-16_ohm_m2": 10.1, "lowest_plasma_frequency_eV": 7.71, "highest_plasma_frequency_eV": 8.29, "resistivity_times_mean_free_path_along_best_axis_1e-16_ohm_m2": 9.7, "resistivity_times_mean_free_path_along_worst_axis_1e-16_ohm_m2": 10.7}, "structure": {"cell": {"a": 5.383, "b": 7.962, "c": 4.577, "beta": 107.51}, "sites": [["Ag", "2a", 0, 0, 0], ["Zn", "4g", 0, 0.3349, 0], ["Zn", "4h", 0, 0.1696, 0.5], ["Ga", "2d", 0, 0.5, 0.5]], "relaxed_in": "r²SCAN", "starting_structure": "a calculated one from the Alexandria database"}, "ground_state": {"method": "r²SCAN", "program": "dft", "energy_above_hull_meV_per_atom": 72, "magnetic_order": "none"}, "notes_on_the_results": {"notes": ["The plasma frequency is 8.29 eV at 3° from [101], 7.75 at 13° from [10−1] and 7.71 along b, with a root mean square of 7.92. On their own k-mesh, these sums have 0.26 states per eV and atom at the Fermi level.", "The resistivity times λ is 9.70 × 10⁻¹⁶ Ω m² at 12° from [101], 10.1 along b and 10.7 at 2° from [10−1], with a harmonic mean of 10.1."]}, "run_times": {"this_property": ["r²SCAN single point with band energies (6 atoms, 504 k-points, bands at 230 k-points): 23 s on 4 vCPUs (AMD EPYC).", "r²SCAN single point with band energies, 5 runs (6 atoms, 504 k-points): from 9 s (bands at 860 k-points) to 14 s (bands at 861 k-points) on 16 vCPUs (AMD EPYC), summing to 54 s.", "BoltzTraP2, band interpolation and Boltzmann transport, 3 runs (6 atoms, 4 bands): from 10 s (644 irreducible k-points) to 19 s (1,721 irreducible k-points) on 4 vCPUs (Intel Xeon), summing to 40 s.", "Together these used 19 vCPU-minutes."]}}